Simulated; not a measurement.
{"material": "amorphous Ta₂O₅", "defect": "Mg in place of Ta", "method": "These results are calculated by density functional theory, in the hybrid HSE06 unless a key names another functional. The film is modelled by 6 periodic cells, with no surface, which were chosen from 8 for a low energy and a wide gap. First the learned potential PET-MAD-S 1.6 quenched them from the melt at about 70 K/ps, with springs to keep hot anions from pairing. r²SCAN then aged each by keeping whichever of over 100 local disturbances lowered it, and r²SCAN+rVV10 relaxed it to zero stress. Plain r²SCAN then relaxed its atoms once more. Each site is a random Ta atom of a cell. The film only relaxes about the defect, and isn't melted or annealed with it, so an impurity that was there during growth may be bonded otherwise. Our plane-wave PAW DFT code relaxed each charge at fixed volume and spin, first in r²SCAN (500 eV) from distorted starts and from the neighbouring charges' structures, and then in HSE06 (450 eV) from the best of those, at Γ. Spin–orbit coupling and zero-point motion are left out. Charged cells have Kumagai and Oba's correction, and vertical levels that of Gake et al., both in our own code, with the film's dielectric constants from perturbation theory in r²SCAN, at Γ in one to three of its cells.", "known_error": "In our tests, mostly on vacancies, H and main-group guests in oxides and nitrides, a site's thermodynamic level in HSE06 moved by 0.05 eV in VASP at the same structures (root mean square), by 0.2 in a cell four times as large, and by 0.2 with 60% more starts, which moved a mean of six sites by 0.1. Most hardly moved, and a few by 1 eV or more. Those starts moved HSE06's vertical levels by 0.4 eV, and formation energies in both HSE06 and r²SCAN by 0.2, apart from two sites in Si₃N₄. Where we compared them, HSE06's gaps of such cells lay from about 1.5 eV under measured ones (SiO₂ and AlN) to about 1 over (Nb₂O₅), so whether a level near an edge is in a real film's gap isn't settled.", "check_against_measurements": "In HSE06, eleven vertical levels in amorphous oxides were 0.9 eV from measured absorption, photoemission and detrapping energies (root mean square), which misses our bar of 0.6, though an absorption also has the attraction that these leave out. The error in a change was 1.2 eV, against 2.1 for predicting none. HSE06's thermodynamic levels in two silicate glasses failed against redox potentials in melts: under 80% of pairs were in order, and changes were worse than predicting none. A melt compensates each charge and these cells don't, and the errors follow the defect's charge, by about 1 eV for each unit.", "definitions": "A level is the Fermi level at which two relaxed charges are equal in energy, whatever barrier lies between them. A vertical level keeps the atoms of its first charge, and has no attraction between electron and hole. Each method's edges are its own highest filled and lowest empty levels of the same cell with nothing added. They can be tail states, and they and the film's own traps can lie on the miscoordinated atoms that a fast quench leaves. U is the level at which a charge gains an electron less that at which it loses one. It is given only at sites where every carrier is on or beside the defect, and the spin on the Mg changes in both steps with no bond between anions made or broken, so its mean needn't be the difference of the mean levels. A carrier counts as spread if under about half of it lies in a sphere of 15 atoms' volume. So small a cell can't hold a shallow, hydrogen-like state. A state with no unpaired electron is spin-restricted. Each method has its own state of each charge, which is the lowest that it found, except that one with a spread carrier has to be 0.7 eV lower to count, and one with a carrier trapped elsewhere 0.5 eV. Charges that weren't tried can be lower, as the film itself can trap further carriers. A bond is any contact within 0.45 Å of the covalent radii's sum that no third atom bridges at over 80°. Formation energies have the Fermi level at the method's own valence edge, and exchange atoms with hcp Mg and bcc Ta. They leave out what the glass itself gained, where undoing the defect shows a gain. If the Mg held all the change, its formal valence would be the charge plus 5.", "charges_tried": ["−1", "−2", "−3"], "sites": 6, "levels": [{"charges": "−1/−2", "above_valence_edge_in_hse06_ev": {"mean": 2.46, "standard_deviation": 0.28, "sites": 6}, "below_conduction_edge_in_hse06_ev": {"mean": 2.42, "standard_deviation": 0.28, "sites": 6}, "above_valence_edge_by_site_in_hse06_ev": [2.06, 2.26, 2.47, 2.48, 2.65, 2.85], "above_valence_edge_in_r2scan_ev": {"mean": 1.55, "standard_deviation": 0.31, "sites": 6}, "notes_on_hse06": ["At all 6 sites the spin changes on the atoms beside the Mg, and hardly on the Mg itself."]}, {"charges": "−2/−3", "above_valence_edge_in_hse06_ev": {"mean": 1.6, "standard_deviation": 0.14, "sites": 6}, "below_conduction_edge_in_hse06_ev": {"mean": 3.28, "standard_deviation": 0.17, "sites": 6}, "above_valence_edge_by_site_in_hse06_ev": [1.51, 1.56, 1.53, 1.53, 1.62, 1.87], "above_valence_edge_in_r2scan_ev": {"mean": 0.87, "standard_deviation": 0.14, "sites": 6}, "notes_on_hse06": ["At all 6 sites the spin changes on the atoms beside the Mg, and hardly on the Mg itself."]}, {"charges": "−1/−3", "above_valence_edge_in_hse06_ev": {"mean": 2.03, "standard_deviation": 0.2, "sites": 6}, "below_conduction_edge_in_hse06_ev": {"mean": 2.85, "standard_deviation": 0.21, "sites": 6}, "above_valence_edge_by_site_in_hse06_ev": [1.79, 1.91, 2.0, 2.0, 2.13, 2.36], "above_valence_edge_in_r2scan_ev": {"mean": 1.21, "standard_deviation": 0.19, "sites": 6}}], "vertical_levels": [{"from_charge": "−2", "to_charge": "−3", "above_valence_edge_in_hse06_ev": {"mean": 3.46, "standard_deviation": 0.18, "sites": 6}, "below_conduction_edge_in_hse06_ev": {"mean": 1.43, "standard_deviation": 0.17, "sites": 6}, "above_valence_edge_by_site_in_hse06_ev": [3.4, 3.33, 3.21, 3.45, 3.63, 3.7]}, {"from_charge": "−3", "to_charge": "−2", "above_valence_edge_in_hse06_ev": {"mean": 0.37, "standard_deviation": 0.13, "sites": 4}, "below_conduction_edge_in_hse06_ev": {"mean": 4.48, "standard_deviation": 0.1, "sites": 4}, "above_valence_edge_by_site_in_hse06_ev": [null, 0.25, 0.27, null, 0.44, 0.51], "notes_on_hse06": ["At 2 of the 6 sites there is no value, as a carrier lay away from the defect, the orbital nearest the gap wasn't the defect's, the changed state wasn't found on it, or a calculation failed. The mean leaves such sites out."]}], "states_in_hse06": [{"charge": "−1", "sites_by_where_its_carriers_lie": {"on or beside the defect": 6}, "sites_where_it_is_the_lowest_of_the_charges_tried_somewhere_in_the_gap": 6, "sites_by_unpaired_electrons": {"0": 6}, "sites_with_a_new_bond_between_anions": {"O–O": 6}, "bonds_of_the_added_Mg": {"O": {"mean_number": 5.3, "mean_length_angstrom": 2.04}}, "formation_energy_in_r2scan_ev": {"mean": 7.25, "standard_deviation": 0.32, "sites": 6}}, {"charge": "−2", "sites_by_where_its_carriers_lie": {"on or beside the defect": 6}, "sites_where_it_is_the_lowest_of_the_charges_tried_somewhere_in_the_gap": 0, "sites_by_unpaired_electrons": {"1": 6}, "sites_by_element_with_most_spin": {"O": 6}, "spin_on_the_added_Mg_where_the_state_has_unpaired_electrons": {"mean": 0.0, "standard_deviation": 0.0, "sites": 6}, "bonds_of_the_added_Mg": {"O": {"mean_number": 6.0, "mean_length_angstrom": 2.09}}, "formation_energy_in_r2scan_ev": {"mean": 8.8, "standard_deviation": 0.43, "sites": 6}}, {"charge": "−3", "sites_where_it_is_the_lowest_of_the_charges_tried_somewhere_in_the_gap": 6, "sites_by_unpaired_electrons": {"0": 6}, "bonds_of_the_added_Mg": {"O": {"mean_number": 6.0, "mean_length_angstrom": 2.1}}, "formation_energy_in_r2scan_ev": {"mean": 9.67, "standard_deviation": 0.46, "sites": 6}}], "film": {"cells": 6, "atoms_in_a_cell": {"O": 75, "Ta": 30}, "atoms_of_all_its_cells_by_number_of_bonds_in_r2scan": {"O": {"2": 305, "3": 144, "4": 1}, "Ta": {"4": 2, "5": 50, "6": 109, "7": 18, "8": 1}}, "density_in_r2scan_rvv10_g_per_cm3": 7.66, "static_dielectric_constant_in_r2scan": 22.49, "electronic_dielectric_constant_in_r2scan": 4.44, "gap_in_hse06_ev": 4.88, "gap_in_r2scan_ev": 3.78, "cells_found_to_trap_one_hole_stably_with_nothing_added_in_hse06": "6 of 6", "level_of_that_hole_above_valence_edge_in_hse06_ev": {"mean": 1.01, "standard_deviation": 0.08, "sites": 6}, "cells_found_to_trap_one_electron_stably_with_nothing_added_in_hse06": "6 of 6", "level_of_that_electron_above_valence_edge_in_hse06_ev": {"mean": 4.6, "standard_deviation": 0.14, "sites": 6}}, "run_times": ["a batch of r²SCAN relaxations in our DFT code, 96 runs (105 atoms): 13 to 511 s each on 16 vCPUs (AMD EPYC, Intel Xeon).", "a batch of HSE06 relaxations in our DFT code, 43 runs (105 atoms): 44 to 1,021 s each on 16 vCPUs (AMD EPYC).", "a batch of HSE06 single points in our DFT code, 6 runs (105 atoms): 40 to 247 s each on 16 vCPUs (AMD EPYC)."]}